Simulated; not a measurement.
{"formula": "Ga4Bi3As", "space_group": "R3m", "property": "Bader charges", "method": {"name": "r²SCAN+rVV10, with Bader's analysis of the density", "program": "our DFT code", "known_error": "In our tests on over 100 crystals, our DFT code's and VASP's mean charges of an element differed by 0.01 e in the median, and by about 0.3 e at most, in perchlorates, where our DFT code's match a calculation with all the electrons."}, "notes": ["Sites are numbered by element in the order of the structure's list, and are given only where an element's atoms differ by 0.05 e or more.", "A Bader charge is not an oxidation state: in a salt it's usually smaller, and in an alloy it also counts how the atoms share the space.", "Our own script averages the atoms' charges, and gives any maximum of the density on a bond between two like atoms of a non-metal or metalloid to those atoms.", "Electrons between the atoms, as in an electride, count as an atom's unless the density has a maximum there.", "The values leave out spin–orbit coupling."], "caution": "The crystal's structure or ground state is in some doubt; see the notes after the results.", "values": {"mean_charges_e": {"Ga": 0.38, "Bi": -0.28, "As": -0.69}, "charges_of_unlike_sites_e": {"Ga1": 0.6, "Ga2": 0.28, "Ga3": 0.28, "Ga4": 0.38}, "mean_basin_volumes_Å3": {"Ga": 21.5, "Bi": 38.3, "As": 32.5}}, "structure": {"cell": {"a": 4.352, "c": 42.706}, "sites": [["Ga", "3a", 0, 0, 0], ["Ga", "3a", 0, 0, 0.2465], ["Ga", "3a", 0, 0, 0.4932], ["Ga", "3a", 0, 0, 0.7399], ["Bi", "3a", 0, 0, 0.1827], ["Bi", "3a", 0, 0, 0.4296], ["Bi", "3a", 0, 0, 0.9358], ["As", "3a", 0, 0, 0.6825]], "relaxed_in": "r²SCAN+rVV10", "starting_structure": "a calculated one from the Alexandria database"}, "ground_state": {"method": "r²SCAN+rVV10", "program": "our DFT code", "energy_above_hull_meV_per_atom": 57, "magnetic_order": "none"}, "notes_on_the_results": {"notes": ["The remaining notes are on the crystal's structure and ground state.", "The ground state's bands, in r²SCAN+rVV10, touch or overlap only slightly, and that functional can close a real gap."]}, "run_times": {"this_property": ["Our DFT code, r²SCAN+rVV10 single point with Bader charges (8 atoms, 432 k-points): 39 s on 4 vCPUs (AMD EPYC)."]}}